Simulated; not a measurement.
{"formula": "Ba3As2O6", "space_group": "P-1", "property": "refractive index and optical absorption", "method": {"name": "r²SCAN by independent particles, moved to HSE06's gap, without excitons, local fields, phonons or spin–orbit coupling", "program": "dft", "known_error": "In our tests on 54 crystals with direct gaps over 1.2 eV, it missed the refractive index measured below the gap by 3% on average, while Abbe numbers were about a quarter too high, and absorption near the edge was often only half the measured."}, "notes": ["Coordinates of k are in the reciprocal axes of the conventional cell.", "The remaining notes are on the crystal's structure and ground state.", "The gap in r²SCAN is typically 20 to 30% too narrow, by our tests."], "structure": {"cell": {"a": 5.894, "b": 9.458, "c": 12.13, "alpha": 104.24, "beta": 90.29, "gamma": 107.35}, "sites": [["Ba", "1a", 0, 0, 0], ["Ba", "2i", 0.1362, 0.2803, 0.7954], ["Ba", "2i", 0.2296, 0.3894, 0.2065], ["Ba", "2i", 0.3932, 0.7867, 0.4595], ["Ba", "2i", 0.4888, 0.9705, 0.8018], ["As", "2i", 0.0387, 0.0838, 0.3677], ["As", "2i", 0.2394, 0.5003, 0.5978], ["As", "2i", 0.3231, 0.6663, 0.9966], ["O", "2i", 0.0148, 0.5651, 0.3288], ["O", "2i", 0.0338, 0.0842, 0.2195], ["O", "2i", 0.0851, 0.7451, 1.0012], ["O", "2i", 0.2111, 0.9576, 0.3575], ["O", "2i", 0.2559, 0.0374, 0.6384], ["O", "2i", 0.373, 0.6777, 0.1415], ["O", "2i", 0.3673, 0.6942, 0.6757], ["O", "2i", 0.4212, 0.414, 0.6571], ["O", "2i", 0.4363, 0.1752, 0.0189]], "relaxed_in": "r²SCAN", "starting_structure": "a guess, made by putting other elements into another crystal's structure, and relaxing or resizing it with learned potentials"}, "values": {"refractive_index_at_long_wavelengths": 1.88, "electronic_permittivity": 3.54, "refractive_index_at_589_nm": 1.92, "refractive_index_at_589_nm_by_polarisation": {"at 30° from c": 1.9, "at 15° from b": 1.93, "nearly perpendicular to the bc plane": 1.94}, "birefringence_at_long_wavelengths": 0.036, "birefringence_at_589_nm": 0.041, "abbe_number": 32, "onset_of_direct_absorption_at_1_per_μm_eV": 4.71, "onset_above_band_gap_eV": 0.12, "onset_of_direct_absorption_at_10_per_μm_eV": 5.09, "direct_absorption_at_589_nm_per_μm": 0, "efficiency_of_an_ideal_solar_cell_0.5_μm_thick_by_direct_absorption_percent": 0.0}, "ground_state": {"method": "r²SCAN", "program": "dft", "energy_above_hull_meV_per_atom": 0, "magnetic_order": "none"}, "notes_on_the_results": {"notes": ["Every transition is moved up by 0.76 eV, which makes the least direct gap 4.63 eV, as in HSE06. The band gap in HSE06 is 4.58 eV, and without phonons nothing is absorbed between the two.", "The transition across r²SCAN's least direct gap, at a point near k = (0.3, 0.32, −0.14), is forbidden or nearly so: its Kane energy 2|p|²/m is under 0.01 eV. The first transition at that point whose mean Kane energy is 1 eV or more lies 1.23 eV higher.", "Some polarisation reaches 1 per μm at 4.68 eV, and at 4.90 eV all of them do, a spread of 0.22 eV. The first polarisation lies at 29° from c and the last at 29° from b, 42° apart.", "Up to 12 eV, the mean ε₂, smoothed by 0.1 eV, has a peak of 4.4 at 9.5 eV.", "The onsets share the error of HSE06's gap. In our tests on crystals other than halides to which it gave 4 to 6 eV, HSE06 missed 14 measured band gaps by 0.4 eV on average, nearly always too narrow, and 28 edges of absorption by as much, either way."]}, "run_times": {"this_property": ["HSE06 single point with band energies (33 atoms, 12 k-points, bands at 6 k-points): 45 s on 32 vCPUs (AMD EPYC).", "r²SCAN single point with independent-particle optics (33 atoms, 30 k-points, 311 bands, k·p interpolation between the k-points): 60 s on 16 vCPUs (AMD EPYC).", "r²SCAN single point with independent-particle optics (33 atoms, 30 k-points, 1 k-point for the optics, 110 empty bands): 31 s on 16 vCPUs (AMD EPYC).", "Together these used 48 vCPU-minutes."]}}